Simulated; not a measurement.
{"formula": "ErFeB4", "space_group": "Pbam", "property": "magnetic moments under pressure", "method": {"name": "r²SCAN, from cells of slightly less and more volume with the shape and atoms relaxed, at 0 K", "program": "our DFT code", "known_error": "In our tests of r²SCAN on three strongly magnetic metals, the net moment's fall with pressure was within 12% of the measured one in two of them, but three times too small in YFe₂, and in 29 crystals whose d ln m/d ln V was 1 or more, another meta-GGA found no magnetic order in half, and typically differed by a factor of two in the rest; none of those tests used our PAW files with 4f in the core."}, "notes": ["The remaining notes are on the crystal's structure and ground state.", "Er is calculated as trivalent, with its 4f electrons held in the core, so their moment and levels are left out. Its PAW file is pslibrary's, regenerated with an added f projector that was set by agreement with VASP.", "r²SCAN can give a metal moments that are too large, or that the real one lacks, and can choose the wrong order."], "caution": "The crystal's structure or ground state is in some doubt; see the notes after the results.", "structure": {"cell": {"a": 5.858, "b": 11.333, "c": 3.382}, "sites": [["Er", "4g", 0.127, 0.1499, 0], ["Fe", "4g", 0.1284, 0.4148, 0], ["B", "4h", 0.0228, 0.6915, 0.5], ["B", "4h", 0.1128, 0.5469, 0.5], ["B", "4h", 0.1385, 0.9679, 0.5], ["B", "4h", 0.2179, 0.816, 0.5]], "relaxed_in": "r²SCAN", "starting_structure": "a calculated one from the Materials Project"}, "values": {"log_moment_slope_with_log_volume": 2.88, "hydrostatic_bulk_modulus_GPa": 202}, "ground_state": {"method": "r²SCAN", "program": "our DFT code", "energy_above_hull_meV_per_atom": 0, "magnetic_order_without_4f_moments": "antiferromagnetic", "kind_of_order_is_decided_in_this_method": false}, "notes_on_the_results": {"notes": ["With 2% less and more volume (steps of 0.02 in ln V), and the shape and atoms relaxed, in the same magnetic order, the pressure changes by +4.22 and −3.86 GPa, which is a bulk modulus of 202 GPa. Each 1% of volume changes a by 0.28%, b by 0.29% and c by 0.43%.", "The integral of the spin density's size, which is 0.32 μB per atom, changes by −5.73% when squeezed and by +5.81% when stretched, so d ln m/d ln V is 2.88.", "The remaining notes are on the crystal's structure and ground state.", "The magnetic order is undecided, since the lowest states are too close to rank with confidence."]}, "run_times": {"this_property": ["Our DFT code, r²SCAN relaxation in a fixed cell, 6 runs (24 atoms, 396 k-points, spin-polarised): from 49 s (3 steps) to 88 s (5 steps) on 16 vCPUs (AMD EPYC), summing to 6.8 min."]}}